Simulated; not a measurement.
{"defect": "a dangling bond on Ge, backed by two Ge and one O", "passivant": "F", "place": "0.3 Å into the Ge from interface 2, the lower (001) face of Ge under HfO₂", "stack": "HfO₂ on Ge(001)", "series": ["one dangling bond's passivants (at H105, a dangling bond on Ge, backed by two Ge and one O) in a stack of HfO₂ on Ge(001), by the passivant", "F on the dangling bonds in a stack of HfO₂ on Ge(001)"], "model": "The clean cell has 215 atoms and is 11.4 × 11.4 Å in the plane. It repeats 15 Å of Ge and 13 Å of amorphous HfO₂, with no vacuum. The cell is a periodic stack of 15 Å of Ge(001), at its own r²SCAN lattice in the plane, and 13 Å of amorphous HfO₂, of about 10.0 g/cm³. The channel's two faces have 24 Ge–O and 4 Ge–H bonds, and 2 Ge–Ge between their own atoms. The film has just enough oxygen to close every shell. The learned potentials NEP89 and PET-MAD melted the film and cooled it over about 160 ps, with restraints that kept the faces' chosen bonds, the layers and a small dipole, and kept it from crystallising. It was chosen from several such quenches for a clean gap and a weak field in the channel, in r²SCAN. r²SCAN made and undid 12 defects in it, to let it settle, and relaxed its atoms and its period. A real interface has many local structures, and this is only one model.", "method": "Plane-wave PAW DFT in our DFT code, with waves that fade out about a cutoff of 510 eV and end at 561, the one k-point (¼, ¼, ¼) and 0.01 eV of Gaussian smearing. The meta-GGA r²SCAN and the screened hybrid HSE06 each relaxed all the atoms, at a fixed lattice. The learned potential PET-MAD, which knows no charge, relaxed 11 starts of the bare defect and 40 with the passivant, and proposed their forms. Rough neutral single points, and then the relaxed states' orbitals, suggested which charges could be stable with the Fermi level between about -1.6 and 2.5 eV on HSE06's scale below. No charge past ±4 was tried, nor past ±2 in a cell that differs from the clean one only by an O atom or an added H. r²SCAN relaxed the likeliest forms, and any that were built by rule, with the charge +1, 0 or −1 when bare and 0 with the passivant. In each charge that the passivated one held, it also relaxed any new form among the lowest two that another learned potential found from those forms and 32 or more distortions. For the passivated defect that search had two rounds, whose starts and forms are counted together, repeats included. The second had more and other distortions, and handed up to twice as many forms to r²SCAN. HSE06 relaxed the lowest of them, and further starts. Each charge's lowest state was then solved again with a free spin and a search for lower electronic states. A charge counts only if it stays at the defect, and its periodic images are removed by this study's own solution of Komsa and Pasquarello's model for layered dielectrics. The single points are only of the charges that HSE06 holds. So small a cell can't show a shallow level. A layer's band edges are calculated apart, in the same functional on a k-mesh, and lined up by the potential at its inner atoms. They are the bulk material's, and lack a thin layer's confinement, though a monolayer's are those of the lone sheet. A crystal's have r²SCAN's shift from spin–orbit coupling, which nothing else has, and a glass's lie in the tails of its bands. No energy has vibrations or temperature.", "known_errors": "Against 10 measured activation energies of H₂'s reaction with dangling bonds and of the H's loss, with zero-point terms, HSE06 was 0.35 eV off on average (16% of their size). That missed our marks, but beat predicting no change between like cases. The others' mean misses were: HISS 0.36 eV (17%), r²SCAN 0.39 eV (18%). At the Si and Ge of a channel, its barriers counted from H₂ in the gas were on average 0.33 eV too low (21%), and its energies to free an H atom 0.48 eV too high (18%). Some of the measured barriers count from H₂ dissolved in the oxide, which could move that first error by 0.1 eV (6%) either way. Those are all in Si, SiGe, SiC or SiO₂, and no other material's, passivant's or step's energy was checked. r²SCAN's anharmonic X–H stretches were on average 2.6% from 12 measured ones, some of them on free surfaces. That failed our check, as it did no better between like cases than predicting no change. Against 10 measured levels of dangling bonds at Si and SiC under SiO₂, HSE06 was 0.58 eV off on average (28% of the gap). That failed our check, as it did no better between like cases than predicting no change. On Si its +1/0 levels were on average 0.31 eV too low (28%), and its 0/−1 levels 0.13 eV too high (12%). On SiC those of a C adatom over a second-layer C, which may not be the measured centre, were 2.01 eV too high (62%). Against 46 measured levels of main-group defects in bulk crystals, placed in the middle of such stacks' channels, HSE06 gave a value for 43, and was 0.13 eV off on average (7% of the gap). That missed our marks, but beat predicting no change between like cases. Against 24 measured levels of transition metals placed likewise, HSE06 was 0.18 eV off on average (13% of the gap). That passed our check. Against 9 measured levels in insulators, which are less surely assigned, HSE06 gave a value for 7, and was 0.54 eV off on average (8% of the insulator's calculated gap), mostly too low. That missed our marks, but beat predicting no change between like cases. Against 36 measured valence offsets at insulators, HSE06 was 0.73 eV off on average (36% of their size), mostly too low. That missed our marks, but beat predicting no change between like cases. HSE06's isotropic hyperfine couplings were a median of 22% from 9 measured ones. That missed our marks, but beat predicting no change between like cases. This stack's HSE06 barrier for holes from Ge into amorphous HfO₂, as a mean over its interfaces, is 0.86 eV (32%) under the median of 6 laboratories' measurements, which span 0.6 eV. This stack's HSE06 barrier for electrons from Ge into amorphous HfO₂, as a mean over its interfaces, is 1.05 eV (53%) over the median of 3 laboratories' measurements. A 4×4 k-mesh moved r²SCAN's formation energies of seven defects by up to 0.03 eV (about 1%) in a stack on Si that is 12 Å wide, and a Si vacancy's by 0.18 eV (about 5%) in one of 11 Å. The search for forms had one round unless the method says two, and it can miss a lower one, above all in a glass. After one round, a harder search put some charge over 0.1 eV lower in r²SCAN in 18 of 70 random defects, by 0.55 eV on average (19% of those formation energies) and up to 1.3. After two, a third round did so in 8 of 50 others, by 0.47 eV on average (23% of those formation energies) and up to 1.0. A state with fewer than two unpaired electrons had our DFT code's light search for lower electronic states, and its standard one lowered none of 180 such states. In 139 defects, VASP's r²SCAN levels on the same structures differed by 0.02 eV on average (0.8% of the first layer's HSE06 gap). In 73 cases drawn at random, a wider search from another seed found a passivated form over 0.1 eV lower in r²SCAN for 21, by up to 3.44 eV (74% of its binding energy). In 69 cases, VASP's r²SCAN binding energy on the same structures differed by 0.03 eV on average (0.5%).", "notes": ["The stack was built round an H atom at this site, so a larger passivant may have less room than one that was there as the insulator grew.", "In each charge the search preferred forms in which the passivant stays as a cap on that atom. One with other bonds can be lower.", "The lone interstitial: In HSE06's charge +1 it brings the new bonds Ge34–F216, Ge42–F216, O103–Hf199, Hf119–O148, Hf131–O198, Hf162–O178 and Hf166–O173. In HSE06's charge −1 it makes no bond. In charge +1 the atoms ended in different forms in HSE06 and r²SCAN, so part of their difference is one of structure.", "Bare: At a level outside the gap of Ge, one of the two charges would in time give its carrier to those bands. It stays at the defect here, since this thin cell's gap is wider or its own atoms hold it.", "With the passivant: No other charge was run, as no form had an orbital at the defect that could take one in that range. This cell can't show a shallow level.", "With the passivant: The defect may have further levels in its own layer's wider gap, since a charge whose orbital lies in the bands of Ge can't be kept on it here."], "conventions": "Edges, levels and orbitals count from each functional's own valence edge of Ge, where that layer comes nearest to the bare defect, though a lone interstitial inside that layer counts from the edge at its own place. A built-in field makes that edge vary with depth, which moves any energy that changes the charge. A binding energy is what it takes to remove the passivant, and a reaction energy is negative where passivation gives energy off. An energy at an edge or at mid-gap has the Fermi level there in Ge, and each defect in its lowest held charge. Atoms keep their numbers in the clean stack, added ones follow those, and z runs across the layers. Each near atom is at its periodic image nearest the defect, so a bond may cross the cell's edge. An IAO charge is an atom's charge in our DFT code's intrinsic atomic orbitals.", "band_edges_eV": {"HSE06": {"Ge": {"valence": 0.0, "conduction": 0.67}, "amorphous HfO₂": {"valence": -1.79, "conduction": 3.76}}, "HISS": {"Ge": {"valence": 0.0, "conduction": 0.93}, "amorphous HfO₂": {"valence": -2.1, "conduction": 4.26}}, "TASK": {"Ge": {"valence": 0.0, "conduction": 0.73}, "amorphous HfO₂": {"valence": -1.36, "conduction": 3.96}}, "r²SCAN": {"Ge": {"valence": 0.0, "conduction": 0.26}, "amorphous HfO₂": {"valence": -1.26, "conduction": 3.19}}, "G₀W₀ from HSE06, in the bulk crystal, on HSE06's scale, with no like correction to the defect's levels": {"known_error": "G₀W₀'s edges aren't shown to be better than the hybrids'.", "Ge": {"valence": -0.51, "conduction": 0.27}}}, "binding_energy_eV": {"against a free F atom": {"with both in charge 0": {"HSE06": 4.34, "HISS": 4.48, "r²SCAN": 4.52}, "at the valence edge": {"HSE06": 4.34, "HISS": 4.48, "r²SCAN": 4.37}, "at mid-gap": {"HSE06": 4.04, "HISS": 4.29, "r²SCAN": 4.24}, "at the conduction edge": {"HSE06": 3.7, "HISS": 3.82, "r²SCAN": 4.11}}, "against interstitial F, as found at one place 7.1 Å into the Ge": {"at the valence edge, where HSE06 gives that the charge +1": {"HSE06": 1.97, "r²SCAN": 1.63}, "at mid-gap, where HSE06 gives that the charge −1": {"HSE06": 1.46, "r²SCAN": 1.37}, "at the conduction edge, where HSE06 gives that the charge −1": {"HSE06": 0.79, "r²SCAN": 1.11}}}, "reaction_energy_at_mid-gap_eV": {"exchanging atoms with F₂ molecules": {"HSE06": -3.26, "HISS": -3.64, "r²SCAN": -3.38}, "from HF, giving off 1/2 H₂": {"HSE06": -0.35, "HISS": -0.6, "r²SCAN": -0.57}}, "effect on the gap of Ge": {"bare, it has a deep level in the gap; with the passivant, it is neutral across the gap": ["HSE06", "HISS"], "bare, it has the charge −1 across the gap, as a fixed charge or an ionised acceptor; with the passivant, it is neutral across the gap": ["r²SCAN"]}, "lowest_held_charges_as_the_Fermi_level_rises_through_that_gap": {"bare": {"HSE06": ["0", "−1"], "HISS": ["0", "−1"], "TASK": ["0", "−1"], "r²SCAN": ["−1"]}, "passivated": {"HSE06": ["0"], "HISS": ["0"], "r²SCAN": ["0"]}}, "charge_transition_levels_eV": {"bare": {"+1/0": {"HSE06": -0.26, "HISS": -0.14, "TASK": -0.39, "r²SCAN": -0.43}, "0/−1": {"HSE06": 0.03, "HISS": 0.28, "TASK": 0.05, "r²SCAN": -0.15}}, "passivated": "No deep level was found."}, "agreement_of_the_functionals": {"spread_of_the_binding_energy_at_mid-gap": "0.25 eV, or 6% of HSE06's binding energy", "all_give_the_reaction_with_the_elements_one_sign": true, "all_give_one_effect_on_the_gap": false}, "bare_at_mid-gap_in_HSE06": [{"charge": "−1", "net_spin_moment_mu_B": 0, "atoms": [{"atom": "Ge3", "bonds_angstrom": {"O100": 2.015, "Ge11": 2.602, "Ge16": 2.624}, "bond_angles_degrees": [90.9, 95.2, 104.4], "iao_charge": 0.39, "iao_charge_in_the_clean_stack": 0.54}], "largest_move_of_a_host_atom_angstrom": {"within 5 Å": 0.53, "beyond": 0.07}, "included_correction_for_periodic_images_eV": 0.02}], "passivated_in_HSE06": [{"charge": "0", "net_spin_moment_mu_B": 0, "atoms": [{"atom": "F216", "bonds_angstrom": {"Ge3": 1.718}, "iao_charge": -0.49}, {"atom": "Ge3", "bonds_angstrom": {"F216": 1.718, "O100": 1.85, "Ge11": 2.461, "Ge16": 2.504}, "bond_angles_degrees": [91.7, 103.7, 110.0, 113.6, 116.4, 119.0], "iao_charge": 0.94, "iao_charge_in_the_clean_stack": 0.54}], "new_bonds_angstrom": {"Ge3–F216": 1.72}, "largest_move_of_a_host_atom_angstrom": {"within 5 Å": 0.25, "beyond": 0.12}, "included_correction_for_periodic_images_eV": -0.01, "near_atoms_angstrom": {"Ge3": [-0.4, 0.13, 0.75], "F216": [0.4, -0.13, -0.75], "O100": [-1.48, 1.43, 0.01], "Ge11": [1.32, 1.17, 2.17], "Ge16": [-1.57, -1.8, 1.84], "O209": [-0.3, -2.68, -1.49], "O168": [2.42, -0.94, -2.1], "Hf185": [-1.56, 2.27, -2.04], "O114": [-0.97, 0.74, -3.25], "Hf149": [1.52, -2.66, -2.19], "O104": [3.46, 1.56, -0.38], "O213": [0.36, 2.86, -2.5], "Ge2": [2.69, 2.6, 0.75], "Ge6": [-2.69, 2.61, 0.82], "Hf182": [3.77, 0.5, -2.09], "O161": [2.52, 1.52, -3.32], "Ge17": [-0.02, 2.51, 3.68], "Ge24": [-2.89, -0.36, 3.4], "Hf147": [0.69, 1.53, -4.19]}}], "higher_forms_with_the_passivant": {"charge 0": {"r²SCAN": [{"eV_higher": 0.5, "net_spin_moment_mu_B": 0, "new_bonds_angstrom": {"Ge3–O209": 1.98, "Ge3–F216": 1.78, "Hf112–O215": 2.4}}, {"eV_higher": 0.65, "net_spin_moment_mu_B": 0, "new_bonds_angstrom": {"Ge3–F216": 1.75, "Ge16–O209": 1.93, "Hf112–O215": 2.42}, "broken_bonds_angstrom": {"Ge16–Ge24": 3.43}}]}}, "run_times": ["r²SCAN relaxation in our DFT code, 22 runs (214 to 216 atoms): 195 to 1,299 s each on 16 vCPUs (AMD EPYC, Intel Xeon, Intel Xeon 6975P-C, Intel Xeon Platinum 8259CL).", "search of the defect's forms with the learned potential PET-MAD, 5 runs (214 to 216 atoms): 155 to 290 s each on 16 vCPUs (AMD EPYC, Intel Xeon).", "r²SCAN single point with a search for lower states in our DFT code, 7 runs (214 to 216 atoms): 225 to 1,122 s each on 32 vCPUs (AMD EPYC, AMD EPYC 9755, Intel Xeon).", "r²SCAN rough single points on the proposed forms in our DFT code, 7 runs (214 to 216 atoms): 81 to 441 s each on 16 vCPUs (AMD EPYC, Intel Xeon).", "HSE06 relaxation in our DFT code (215 atoms): 27 s on one H200.", "HSE06 single point with a search for lower states in our DFT code, 3 runs (214 to 215 atoms): 62 to 68 s each on one H200.", "HSE06 relaxation in our DFT code, 4 runs (214 to 215 atoms): 433 to 1,280 s each on 32 vCPUs (AMD EPYC).", "HSE06 single point with a search for lower states in our DFT code, 4 runs (214 to 216 atoms): 64 to 69 s each on one H100.", "HISS single point with a search for lower states in our DFT code, 4 runs (214 to 215 atoms): 84 to 97 s each on one H200.", "TASK single point with a search for lower states in our DFT code, 4 runs (214 to 215 atoms): 187 to 595 s each on 32 vCPUs (AMD EPYC).", "relaxations with a learned potential, and not DFT, 6 runs (215 to 216 atoms): 6 to 10 s each on one shared H100.", "HSE06 single point with a search for lower states in our DFT code (215 atoms): 2,645 s on 60 vCPUs (AMD EPYC).", "HISS single point with a search for lower states in our DFT code (215 atoms): 86 s on one H100.", "r²SCAN relaxation in our DFT code, 2 runs (215 to 216 atoms): 15 s each on one H100.", "HSE06 relaxation in our DFT code, 4 runs (216 atoms): 23 to 49 s each on one H100."]}